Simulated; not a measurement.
{"material": "amorphous Al₇₆Zr₂₄ oxynitride with 40% N", "nominal_atomic_percent": {"Al": 32.34, "N": 22.98, "O": 34.47, "Zr": 10.21}, "how_its_cells_were_made": "The learned potential PET-MAD-S 1.6 cooled 6 melts of about 101 atoms (starting temperature 3700 to 4200 K) at 80 to 93 K/ps, with its pressure corrected to DFT's, to 45% of their starting temperature, and then to 300 K in a few ps. VASP, in r²SCAN+rVV10 without spin, then relaxed each glass's atoms and volume at 0 K. Springs kept the hot anions from pairing. So fast a quench leaves more disorder than a real glass has, and the composition may really crystallise or unmix.", "cell": "Number 6 of 6. One cell's values scatter about the glass's.", "atoms_in_the_cell": {"Al": 32, "N": 24, "O": 34, "Zr": 11}, "structure": {"method": "A learned potential's quench, last relaxed in r²SCAN+rVV10 by our DFT code.", "cubic_cell_side_angstrom": 10.497, "positions_angstrom": {"Al": [[6.61, 3.1, 7.03], [1.23, 0.79, 9.89], [3.9, 10.24, 9.29], [1.22, 0.22, 7.0], [3.1, 5.81, 8.91], [4.39, 2.57, 4.98], [3.0, 10.12, 4.73], [8.19, 7.79, 6.48], [10.33, 0.81, 4.5], [10.45, 6.06, 5.41], [3.73, 4.54, 3.5], [4.28, 5.95, 0.87], [1.42, 3.06, 5.59], [4.87, 8.06, 10.04], [2.24, 7.4, 3.72], [5.96, 5.37, 5.75], [5.2, 8.06, 7.04], [8.39, 8.95, 3.28], [1.09, 6.9, 1.01], [5.59, 0.53, 6.4], [6.54, 8.22, 1.63], [8.67, 3.6, 4.58], [7.95, 6.38, 3.49], [9.18, 3.16, 9.28], [0.6, 9.82, 2.49], [1.54, 8.48, 9.31], [4.0, 1.77, 0.48], [2.19, 1.85, 2.67], [5.47, 8.33, 4.29], [2.41, 7.69, 6.51], [6.5, 5.97, 8.64], [3.32, 2.55, 7.98]], "N": [[10.13, 0.31, 6.21], [6.51, 9.36, 3.13], [4.85, 6.25, 9.53], [8.1, 6.48, 9.44], [10.21, 4.67, 9.39], [7.24, 1.09, 5.61], [0.08, 2.16, 9.94], [7.93, 2.43, 8.18], [4.81, 7.63, 1.45], [9.39, 10.47, 3.08], [8.25, 3.38, 0.42], [0.04, 7.72, 10.16], [3.65, 8.57, 3.94], [9.39, 5.28, 4.1], [0.25, 5.34, 1.49], [8.28, 7.58, 1.98], [1.49, 8.2, 2.25], [1.55, 0.35, 3.79], [2.99, 1.32, 9.36], [4.86, 2.3, 6.87], [0.5, 2.7, 2.13], [3.02, 8.92, 10.28], [1.84, 7.05, 8.14], [2.66, 3.05, 4.1]], "O": [[5.06, 0.25, 0.01], [2.78, 4.09, 8.7], [8.53, 7.97, 4.75], [2.85, 2.96, 1.17], [2.52, 5.93, 0.24], [5.46, 2.77, 0.13], [6.65, 7.05, 7.1], [10.28, 2.67, 4.81], [0.71, 0.14, 0.95], [5.47, 2.47, 3.43], [4.67, 8.91, 8.42], [1.95, 1.93, 6.84], [2.45, 9.55, 6.38], [5.72, 9.21, 5.87], [8.54, 8.92, 7.8], [6.6, 8.64, 10.39], [6.03, 4.72, 7.51], [7.37, 5.18, 2.22], [8.55, 0.17, 10.09], [2.44, 5.71, 3.27], [9.37, 6.49, 6.7], [0.99, 10.04, 8.63], [7.15, 1.25, 1.51], [6.31, 6.64, 4.44], [3.51, 0.76, 1.96], [4.72, 4.72, 2.04], [6.34, 0.29, 8.07], [1.23, 7.33, 5.19], [4.39, 0.7, 4.94], [4.66, 4.46, 4.98], [1.03, 4.73, 5.79], [7.29, 4.03, 5.57], [8.15, 2.64, 3.2], [4.02, 7.0, 6.37]], "Zr": [[10.26, 6.34, 8.51], [9.38, 1.62, 1.3], [3.45, 9.21, 1.8], [1.22, 3.77, 0.22], [8.39, 0.56, 7.2], [0.67, 4.38, 3.24], [6.77, 1.25, 9.88], [8.57, 8.59, 9.86], [6.52, 3.41, 1.82], [6.8, 0.93, 3.58], [8.79, 5.46, 0.68]]}}, "density": {"method": "The volume that VASP's r²SCAN+rVV10 gave after the learned potential's quench.", "known_error": "It was 4% from the measured density (root mean square) in 45 oxide glasses and dense films.", "g_per_cm3": 3.94}, "thermal_conductivity": {"method": "Calculated by the harmonic theory of Allen and Feldman, in r²SCAN+rVV10 without spin, by our plane-wave PAW DFT code. That relaxed the cell's atoms again at its volume, to 0.003 eV/Å, and found its force constants by perturbation theory, at 500 eV and Γ. They were interpolated to 4×4×4 wavevectors, with the long-ranged forces of the Born charges. A mode's diffusivity sums its couplings to the others by the heat flux, and we gave that sum's delta function a Gaussian's standard deviation of 1.5 meV, which is four spacings of the lower half of the modes. The modes have Bose–Einstein statistics, and the structure is frozen at every temperature. Anharmonicity, the long free paths of sound waves, any electrons' heat and a film's interfaces are left out.", "known_error": "It usually reads low, and it failed its check on films. For about 55 bulk oxide glasses at room temperature, it gave a median 0.8 of the measured value, and 0.65 to 1.1 for eight in ten. About a quarter of those were measured as diffusivities, which we multiplied by our own heat capacities. For 19 oxide and nitride films the median was 0.8 too, but that range was 0.5 to 1.6, and it predicted the changes between one laboratory's films no better than assuming none. In–Zn and In–Ga–Zn oxides read 0.45 to 0.75, and no oxide of Hf or Zr could be checked. Other temperatures are nearly unchecked, and the cold values can be much lower still, as Si₃N₄'s was at 100 K.", "at_300_k_w_per_m_k": 1.2, "along_x_y_and_z_at_300_k_w_per_m_k": [1.1, 1.3, 1.22], "by_temperature_w_per_m_k": {"100 K": 0.464, "150 K": 0.73, "200 K": 0.937, "250 K": 1.09, "300 K": 1.2, "400 K": 1.35, "500 K": 1.43, "600 K": 1.48}}, "dielectric_response": {"method": "Perturbation theory in r²SCAN+rVV10 by our DFT code, on a shifted 2×2×2 mesh, with the ions' part from the harmonic modes at Γ. One soft mode can dominate that part in a cell.", "known_error": "These weren't themselves checked against measurements. In 356 oxide cells both constants were a median 2% above those of a method in VASP, whose static constant erred by about 25% against measured oxides. That one was 1.6 to 1.8 times too high for five of nine films with much La or Zr, and only 0.4 to 0.6 of the four highest measured constants, those of Nb₂O₅, SrTa₂O₆, LaLuO₃ and a bismuth borate.", "electronic_dielectric_constant": 4.25, "static_dielectric_constant": 13.9, "mean_born_charges_e": {"Al": 2.78, "N": -2.6, "O": -2.23, "Zr": 4.46}}, "run_times": ["r²SCAN+rVV10 relaxation, perturbation theory with a field and Allen–Feldman sums in our DFT code (101 atoms): 379 s on 16 vCPUs (AMD EPYC)."]}